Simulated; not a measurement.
{"formula": "UCu2Si2", "space_group": "I4/mmm", "property": "Raman spectrum", "method": {"name": "harmonic modes at Γ, from force constants by displacements in r²SCAN", "program": "The DFT code, with our own scripts for the modes and their symmetries", "known_error": "In our tests on 8 metals, half of 23 measured Raman lines were met within 2.1%, but three were 13 to 15% off."}, "notes": ["Only a few kinds of bond are examined in naming a mode's motion, so it may also stretch others.", "The lines' areas aren't calculated.", "Scattering by magnons is left out.", "The k-points can move a metal's low modes far: in our tests a denser mesh raised one by half in one metal, and made a large imaginary one real in another.", "The vibrations are calculated without spin–orbit coupling, which can shift them with such heavy atoms.", "The remaining notes are on the crystal's structure and ground state.", "A partly filled 5f shell has several states in r²SCAN, and a calculation can end in one that is up to 0.1 eV per atom above the lowest, with another gap and another ranking of the magnetic orders. In our tests, r²SCAN's volumes for metals with moments on uranium ran from 4% too small to 7% too large.", "DFT can miss strong correlation in the 5f bands of uranium, so the real states at the Fermi level may be quite different.", "r²SCAN can give a metal moments that are too large, or that the real one lacks, and can choose the wrong order."], "caution": "Some of these results are doubtful; see the notes after them.", "values": {"lines_allowed_by_symmetry": 4, "strongest_line_cm-1": null, "strongest_line_percent_of_area": null, "strongest_line_efficiency_1e-9_per_cm_per_sr": null, "total_efficiency_1e-9_per_cm_per_sr": null, "lines": [{"frequency_cm-1": 99, "symmetry": "Eg", "kinetic_energy_and_motion": "Cu 80%, Si 20%"}, {"frequency_cm-1": 163, "symmetry": "B1g", "kinetic_energy_and_motion": "Cu 100%"}, {"frequency_cm-1": 319, "symmetry": "Eg", "kinetic_energy_and_motion": "Si 80%, Cu 20%; stretches Cu–Si"}, {"frequency_cm-1": 420, "symmetry": "A1g", "kinetic_energy_and_motion": "Si 100%; stretches Si–Si and Cu–Si"}], "optical_modes_by_where_symmetry_allows_them": {"Raman": "A1g + B1g + 2Eg", "infrared": "2A2u + 2Eu"}}, "structure": {"cell": {"a": 3.983, "c": 9.992}, "sites": [["U", "2a", 0, 0, 0], ["Cu", "4d", 0, 0.5, 0.25], ["Si", "4e", 0, 0, 0.3807]], "relaxed_in": "r²SCAN", "starting_structure": "a measured one from the Crystallography Open Database"}, "ground_state": {"method": "r²SCAN", "program": "dft", "energy_above_hull_meV_per_atom": 0, "magnetic_order": "antiferromagnetic"}, "notes_on_the_results": {"notes": ["In r²SCAN the crystal has no gap, so any laser would be in resonance.", "Its harmonic spectrum, by frozen waves, isn't settled, since in the runs for the forces the crystal didn't keep the energy or the gap with which it relaxed. So its stability isn't known, and the same may have spoilt the numbers here.", "The remaining notes are on the crystal's structure and ground state.", "The ground state's moments on uranium are the spins alone, without the orbital moments that spin–orbit coupling brings. The real moments on uranium, and their order, may be quite different, and in many such metals they vanish."]}, "run_times": {"this_property": ["r²SCAN finite-difference Γ-point phonons with their ground state, with its SCF unconverged (10 atoms, 588 k-points, spin-polarised): 9.7 min on 16 vCPUs (Intel Xeon).", "r²SCAN finite-difference Γ-point phonons with their ground state (10 atoms, 588 k-points, spin-polarised): 8.8 min on 16 vCPUs (Intel Xeon).", "Together these used 4.9 vCPU-hours."]}}